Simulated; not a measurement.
{"formula": "Cu3NbS4", "space_group": "P-43m", "property": "pair of antisites", "of": {"defect": "Cu and Nb on each other's sites", "charge": 0}, "method": {"name": "r²SCAN supercell, relaxed in a fixed cell", "program": "dft", "known_error": "It wasn't checked against measurement; in our tests larger cells changed it by up to 0.52 eV, and may change it by more where the two atoms aren't neighbours or leave their sites."}, "notes": ["Two nearby atoms of unlike elements, from among Cu and Nb, were exchanged in a supercell of 64 atoms that repeats every 11.0 Å, and all atoms were relaxed in the fixed cell.", "Only the neutral defect was calculated, though in a crystal with a gap a charged one may cost less.", "The remaining notes are on the crystal's structure and ground state.", "r²SCAN puts Cu's and Ag's filled d levels too high, so such a compound's gap is typically 0.6 to 1.1 eV too narrow, and can close."], "values": {"energy_to_exchange_two_nearby_atoms_eV": 3.12}, "structure": {"cell": {"a": 5.485}, "sites": [["Cu", "3c", 0, 0.5, 0.5], ["Nb", "1b", 0.5, 0.5, 0.5], ["S", "4e", 0.2568, 0.2568, 0.2568]], "relaxed_in": "r²SCAN", "starting_structure": "a measured one from the Crystallography Open Database"}, "ground_state": {"method": "r²SCAN", "program": "dft", "energy_above_hull_meV_per_atom": 0, "magnetic_order": "none"}, "notes_on_the_results": {"notes": ["The pair is Cu–Nb (2.74 Å), whose exchange takes 3.12 eV.", "The mean distance to the atoms that were nearest to each site goes from 2.35 to 2.37 Å with Nb on Cu's site (4 S) and from 2.31 to 2.33 Å with Cu on Nb's site (4 S).", "It has a moment of 1.97 μB. The crystal's gap in r²SCAN is 1.83 eV, and the swap leaves 3.0 electrons in it, about 0.3 eV above the valence band (from 0.2 to 0.7 eV in this cell), and 2.0 empty states in it, about 0.7 eV above the valence band (from 0.2 to 0.7 eV in this cell), and 2.0 empty states in it, about 1.3 eV above the valence band. Further filled levels lie up to about 0.2 eV above the valence band.", "A learned potential (PET-OMat) gave DFT its first guess, and found no other low minimum by pushing the atoms around this pair, leaving aside any in which it goes back."]}, "run_times": {"this_property": ["The learned potential PET-OMat, relaxations of a supercell with an antisite pair (64 atoms, 1 defect position): 28 s on 16 vCPUs (AMD EPYC).", "r²SCAN relaxation in a fixed cell, 3 runs (64 atoms, 4 k-points, 4 steps): from 17 s to 36 s (spin-polarised) on 16 vCPUs (AMD EPYC), summing to 73 s.", "r²SCAN single point, 3 runs (64 atoms, spin-polarised): from 26 s (4 k-points) to 1.7 min (3×3×3 k-mesh) on 16 vCPUs (AMD EPYC), summing to 2.6 min.", "r²SCAN single point, 2 runs (8 atoms): 6 s (32 k-points) and 6 s (6×6×6 k-mesh) on 4 vCPUs.", "Together these used 69 vCPU-minutes.", "Its runs, timed or not, include those on the perfect crystal."]}}